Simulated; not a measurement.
{"material": "YTe on N-terminated diamond(111)", "family": "contacts to diamond", "design": {"semiconductor": "diamond", "face": "(111)", "contact": "YTe", "termination": "N"}, "name": "YTe on N-terminated diamond(111)", "semiconductor": "diamond", "semiconductor_face": "(111)", "contact": "YTe", "contact_structure": "relaxed from COD 9008769", "contact_space_group": "Fm-3m", "spin": "none, so any magnetic order is left out", "terminating_element": "N", "segregated_element": null, "method": "Periodic cells of alternating semiconductor and contact, each with two interfaces and its own orientation of the contact, which takes the strain. The learned potential PET-MAD chose each cell's endings and arrangement. Our DFT code then relaxed all but the semiconductor's middle in r²SCAN (PAW, 480 eV). A barrier joins r²SCAN's Fermi level to the bulk's HSE06 band edges through the electrostatic potential in that middle, with spin–orbit coupling in the valence edge. It and the interface energy are means of the cell's two interfaces. The interface energy is against the bulk semiconductor and the strained contact, whose strain energy is the learned potential's, at the chemical potentials given, which are in the middle of any range that is left free, and against the pure element for any added atoms. That with no reservoir has each cell at the potentials that favour it least, of those that the two crystals allow. A relaxation has settled once its forces are under 0.12 eV/Å and the next step promises under 0.03 eV, or once they are under 0.35 eV/Å and two steps have gained under 0.03 eV.", "check_against_measurements": {"summary": "This method failed its comparison with measurements on such contacts. Against published hole barriers of 38 contacts on bare or terminated diamond, it was 0.62 eV off (root mean square), and 0.31 eV too high on average. The difference between two contacts or terminations was 0.66 eV off, which ties with the 0.67 eV of predicting none. Compounds and interface energies are unchecked. That comparison came before terminated faces were made to keep their order, and a rerun of most of those cases was no better. The calculated gap is 5.30 eV, against a measured 5.47 (as quoted by Baumann and Nemanich, Journal of Applied Physics 83, 2072, 1998). So these values are this method's, and aren't known to be a real contact's.", "properties": {}}, "notes": ["with one cell, the barrier is that of the arrangement found, and another search could give a different one", "every interface is clean and at 0 K; the search lets the outer 3 to 4 Å of each crystal mix, which for a reactive metal can take up most or all of the contact, as that may be only 11 Å thick", "the search is short and can miss the lowest arrangement, and the barriers have no image lowering or band bending", "the k-mesh is shifted to leave out the zone's centre, so states at a band's very edge aren't sampled; a negative barrier means that the Fermi level lies in the band, and its size is rough", "VASP supplied the band edges' small steps from the k-mesh to the true extrema, and the spin–orbit shift", "each face has one terminating atom for each of its outer atoms, and the search favoured arrangements that keep that layer on it under the contact"], "electron_barrier_eV": 0.58, "hole_barrier_eV": 4.72, "hse06_band_gap_eV": 5.3, "interface_energy_J_per_m2": 3.46, "interface_energy_with_no_reservoir_J_per_m2": 3.46, "values_are": "means over the cells", "cells_without_a_result": 0, "barrier_standard_error_eV": 0.17, "barrier_standard_error_is": "from the 0.17 eV by which such a contact's cells usually scatter", "chemical_potentials_against_the_elements_eV": {"C": 0.0, "Y": -1.54, "Te": -1.54}, "cells": [{"contact_face": "(111)", "contact_strains_percent": [0.0, 0.0], "area_angstrom2": 32.9, "formula": "C108N12Te8Y8", "electron_barrier_eV": 0.58, "hole_barrier_eV": 4.72, "interface_energy_J_per_m2": 3.46, "k_mesh": [6, 4, 1], "largest_force_eV_per_angstrom": 0.234, "relaxation_settled": true, "thickest_mixed_layer_angstrom": 0.0, "contact_atoms": 16, "contact_atoms_over_3.6_angstrom_from_the_semiconductors": 14, "structure_from_the_learned_potential": {"lattice_angstrom": [[0.0, 4.361, 0.0], [-7.553, 0.0, 0.0], [3.721, -0.867, 37.106]], "species": ["Te", "Te", "Y", "N", "N", "N", "N", "N", "N", "C", "C", "C", "C", "C", "C", "C", "C", "C", "C", "C", "C", "C", "C", "C", "C", "C", "C", "C", "C", "C", "C", "C", "C", "C", "C", "C", "C", "C", "C", "C", "C", "C", "C", "C", "C", "C", "C", "C", "C", "C", "C", "C", "C", "C", "C", "C", "C", "C", "C", "C", "C", "C", "C", "C", "C", "C", "C", "C", "C", "C", "C", "C", "C", "C", "C", "C", "C", "C", "C", "C", "C", "C", "C", "C", "C", "C", "C", "C", "C", "C", "C", "C", "C", "C", "C", "C", "C", "C", "C", "C", "C", "C", "C", "C", "C", "C", "C", "C", "C", "C", "C", "C", "C", "C", "C", "C", "C", "N", "N", "N", "N", "N", "N", "Y", "Te", "Te", "Y", "Y", "Te", "Te", "Y", "Y", "Te", "Te", "Y", "Y"], "cartesian_positions_angstrom": [[-5.052, 2.961, -14.263], [-1.176, 0.805, -14.257], [-2.562, 2.985, -12.723], [-1.272, 2.197, -10.53], [-5.024, 4.358, -10.524], [-2.505, 4.341, -10.526], [-3.748, 2.179, -10.529], [-6.292, 2.19, -10.525], [0.001, 4.372, -10.531], [-1.239, 0.729, -10.004], [-5.042, 2.912, -10.006], [-7.532, 2.928, -10.002], [-6.286, 0.741, -10.011], [-3.781, 0.712, -10.001], [-2.513, 2.903, -9.942], [-6.286, 0.728, -8.484], [-1.252, 0.738, -8.476], [-5.029, 2.909, -8.478], [0.001, 2.913, -8.476], [-3.772, 0.731, -8.477], [-2.511, 2.91, -8.448], [-5.03, 1.456, -7.964], [0.011, 1.46, -7.966], [-6.288, 3.637, -7.965], [-2.514, 1.452, -7.958], [-3.774, 3.639, -7.958], [-1.252, 3.646, -7.958], [-5.032, 1.46, -6.42], [-0.003, 1.456, -6.422], [-6.293, 3.633, -6.42], [-2.518, 1.455, -6.418], [-3.777, 3.639, -6.418], [-1.256, 3.638, -6.418], [-5.035, 4.366, -5.912], [0.003, 0.002, -5.91], [-6.295, 2.179, -5.911], [-3.774, 2.186, -5.906], [-1.26, 2.183, -5.906], [-2.516, 0.004, -5.907], [-5.036, 0.003, -4.371], [-7.552, 0.005, -4.37], [-6.295, 2.183, -4.369], [-1.259, 2.182, -4.366], [-3.776, 2.183, -4.368], [-2.517, 4.362, -4.371], [-3.775, 0.729, -3.854], [-5.035, 2.909, -3.852], [-1.259, 0.728, -3.853], [-2.518, 2.911, -3.851], [-6.293, 0.729, -3.851], [-7.554, 2.912, -3.855], [-3.777, 0.727, -2.313], [-5.036, 2.907, -2.313], [-1.259, 0.727, -2.313], [-2.518, 2.907, -2.313], [-6.294, 0.727, -2.313], [-7.553, 2.907, -2.313], [-2.518, 1.454, -1.799], [-3.777, 3.634, -1.799], [0.0, 1.454, -1.799], [-1.259, 3.634, -1.799], [-5.036, 1.454, -1.799], [-6.294, 3.634, -1.799], [-2.518, 1.454, -0.257], [-3.777, 3.634, -0.257], [0.0, 1.454, -0.257], [-1.259, 3.634, -0.257], [-5.036, 1.454, -0.257], [-6.294, 3.634, -0.257], [-1.259, 2.18, 0.257], [-2.518, 4.361, 0.257], [-6.294, 2.18, 0.257], [0.0, 4.361, 0.257], [-3.777, 2.18, 0.257], [-5.036, 4.361, 0.257], [-1.259, 2.18, 1.799], [-2.518, 4.361, 1.799], [-6.294, 2.18, 1.799], [0.0, 4.361, 1.799], [-3.777, 2.18, 1.799], [-5.036, 4.361, 1.799], [0.0, 2.907, 2.313], [-1.259, 0.727, 2.313], [-5.036, 2.907, 2.313], [-6.294, 0.727, 2.313], [-2.518, 2.907, 2.313], [-3.777, 0.727, 2.313], [-0.005, 2.908, 3.849], [-1.259, 0.723, 3.855], [-5.039, 2.91, 3.853], [-6.296, 0.725, 3.854], [-2.52, 2.907, 3.853], [-3.779, 0.732, 3.856], [-1.263, 3.63, 4.361], [-0.001, 1.457, 4.357], [-2.517, 1.454, 4.362], [-6.299, 3.63, 4.362], [-5.04, 1.458, 4.364], [-3.778, 3.636, 4.363], [-0.01, 1.456, 5.898], [-1.27, 3.633, 5.898], [-2.526, 1.456, 5.905], [-6.291, 3.634, 5.903], [-3.784, 3.641, 5.91], [-5.036, 1.464, 5.908], [-0.005, -0.003, 6.39], [-1.266, 2.179, 6.42], [-6.303, 2.178, 6.416], [-2.521, 4.366, 6.418], [-5.041, 0.013, 6.417], [-3.779, 2.189, 6.424], [-0.006, 0.005, 7.885], [-6.285, 2.197, 7.942], [-2.546, 4.351, 7.944], [-1.276, 2.187, 7.948], [-5.03, 4.362, 7.943], [-3.785, 2.177, 7.952], [-3.787, 0.728, 8.468], [-6.325, 0.728, 8.47], [-0.008, 2.926, 8.468], [-2.519, 2.904, 8.471], [-1.247, 0.715, 8.472], [-5.049, 2.917, 8.47], [-7.506, 4.277, 10.674], [-1.35, 2.098, 12.184], [-5.014, 4.301, 12.202], [-6.3, 2.113, 13.987], [-2.578, 4.282, 14.007], [-0.054, 4.293, 15.736], [-3.783, 2.105, 15.779], [-5.11, 4.284, 17.472], [-1.239, 2.111, 17.564], [-6.292, 2.105, 19.31], [-2.564, 4.293, 19.26], [-3.761, 2.113, 21.028], [-0.059, 4.28, 21.048]]}, "structure_relaxed_in_r2scan": {"lattice_angstrom": [[0.0, 4.361, 0.0], [-7.553, 0.0, 0.0], [3.671, -0.8, 37.162]], "species": ["Te", "Te", "Y", "N", "N", "N", "N", "N", "N", "C", "C", "C", "C", "C", "C", "C", "C", "C", "C", "C", "C", "C", "C", "C", "C", "C", "C", "C", "C", "C", "C", "C", "C", "C", "C", "C", "C", "C", "C", "C", "C", "C", "C", "C", "C", "C", "C", "C", "C", "C", "C", "C", "C", "C", "C", "C", "C", "C", "C", "C", "C", "C", "C", "C", "C", "C", "C", "C", "C", "C", "C", "C", "C", "C", "C", "C", "C", "C", "C", "C", "C", "C", "C", "C", "C", "C", "C", "C", "C", "C", "C", "C", "C", "C", "C", "C", "C", "C", "C", "C", "C", "C", "C", "C", "C", "C", "C", "C", "C", "C", "C", "C", "C", "C", "C", "C", "C", "N", "N", "N", "N", "N", "N", "Y", "Te", "Te", "Y", "Y", "Te", "Te", "Y", "Y", "Te", "Te", "Y", "Y"], "cartesian_positions_angstrom": [[-5.09, 2.936, -14.278], [-1.054, 0.75, -14.207], [-2.546, 2.933, -12.9], [-1.274, 2.163, -10.535], [-5.032, 4.359, -10.525], [-2.528, 4.313, -10.54], [-3.756, 2.171, -10.536], [-6.289, 2.179, -10.522], [0.008, 4.352, -10.521], [-1.24, 0.72, -10.022], [-5.056, 2.923, -10.025], [-7.532, 2.913, -10.019], [-6.293, 0.723, -10.022], [-3.791, 0.708, -10.021], [-2.518, 2.885, -9.982], [-6.291, 0.72, -8.482], [-1.26, 0.721, -8.484], [-5.033, 2.905, -8.486], [0.002, 2.901, -8.481], [-3.776, 0.72, -8.484], [-2.518, 2.9, -8.466], [-5.034, 1.453, -7.973], [0.001, 1.447, -7.974], [-6.294, 3.629, -7.969], [-2.52, 1.445, -7.965], [-3.778, 3.631, -7.962], [-1.255, 3.629, -7.964], [-5.036, 1.452, -6.427], [0.001, 1.452, -6.428], [-6.292, 3.635, -6.424], [-2.519, 1.448, -6.421], [-3.777, 3.632, -6.418], [-1.261, 3.633, -6.419], [-5.036, 4.361, -5.909], [0.001, -0.001, -5.915], [-6.294, 2.18, -5.914], [-3.778, 2.178, -5.91], [-1.259, 2.177, -5.912], [-2.519, -0.002, -5.905], [-5.032, 0.002, -4.368], [-7.556, -0.001, -4.372], [-6.295, 2.182, -4.37], [-1.257, 2.177, -4.37], [-3.777, 2.178, -4.368], [-2.518, 4.362, -4.365], [-3.776, 0.727, -3.851], [-5.035, 2.909, -3.856], [-1.258, 0.725, -3.853], [-2.517, 2.907, -3.857], [-6.296, 0.726, -3.858], [-7.554, 2.908, -3.854], [-3.777, 0.727, -2.313], [-5.036, 2.907, -2.313], [-1.259, 0.727, -2.313], [-2.518, 2.907, -2.313], [-6.294, 0.727, -2.313], [-7.553, 2.907, -2.313], [-2.518, 1.454, -1.799], [-3.777, 3.634, -1.799], [0.0, 1.454, -1.799], [-1.259, 3.634, -1.799], [-5.036, 1.454, -1.799], [-6.294, 3.634, -1.799], [-2.518, 1.454, -0.257], [-3.777, 3.634, -0.257], [0.0, 1.454, -0.257], [-1.259, 3.634, -0.257], [-5.036, 1.454, -0.257], [-6.294, 3.634, -0.257], [-1.259, 2.18, 0.257], [-2.518, 4.361, 0.257], [-6.294, 2.18, 0.257], [0.0, 4.361, 0.257], [-3.777, 2.18, 0.257], [-5.036, 4.361, 0.257], [-1.259, 2.18, 1.799], [-2.518, 4.361, 1.799], [-6.294, 2.18, 1.799], [0.0, 4.361, 1.799], [-3.777, 2.18, 1.799], [-5.036, 4.361, 1.799], [0.0, 2.907, 2.313], [-1.259, 0.727, 2.313], [-5.036, 2.907, 2.313], [-6.294, 0.727, 2.313], [-2.518, 2.907, 2.313], [-3.777, 0.727, 2.313], [0.002, 2.906, 3.853], [-1.257, 0.726, 3.855], [-5.037, 2.91, 3.855], [-6.294, 0.726, 3.855], [-2.518, 2.91, 3.856], [-3.779, 0.727, 3.859], [-1.256, 3.632, 4.365], [0.001, 1.456, 4.367], [-2.516, 1.455, 4.364], [-6.295, 3.634, 4.368], [-5.039, 1.457, 4.368], [-3.778, 3.633, 4.365], [0.002, 1.458, 5.91], [-1.258, 3.633, 5.908], [-2.512, 1.454, 5.911], [-6.292, 3.639, 5.911], [-3.775, 3.639, 5.91], [-5.036, 1.461, 5.916], [0.0, 0.006, 6.408], [-1.254, 2.182, 6.426], [-6.299, 2.188, 6.429], [-2.514, 4.361, 6.421], [-5.034, 0.006, 6.425], [-3.77, 2.184, 6.426], [0.003, 0.02, 7.923], [-6.276, 2.203, 7.967], [-2.534, 4.345, 7.96], [-1.269, 2.181, 7.964], [-5.017, 4.356, 7.965], [-3.773, 2.174, 7.967], [-3.773, 0.719, 8.47], [-6.314, 0.742, 8.481], [0.008, 2.958, 8.481], [-2.517, 2.904, 8.463], [-1.244, 0.732, 8.476], [-5.029, 2.918, 8.459], [-7.516, 4.321, 10.842], [-1.453, 2.141, 12.151], [-4.972, 4.314, 12.221], [-6.382, 2.137, 13.897], [-2.493, 4.32, 13.996], [-0.004, 4.314, 15.796], [-3.854, 2.138, 15.75], [-5.048, 4.317, 17.564], [-1.339, 2.132, 17.542], [-6.383, 2.135, 19.309], [-2.534, 4.312, 19.356], [-3.895, 2.132, 21.108], [-0.006, 4.313, 21.207]]}}], "run_times": ["structure search with the learned potential PET-MAD (136 atoms): 1,059 s on 16 vCPUs (AMD EPYC).", "r²SCAN relaxation in our DFT code (136 atoms): 278 s on 16 vCPUs (AMD EPYC).", "r²SCAN single point in our DFT code (136 atoms): 333 s on 16 vCPUs (Intel Xeon)."]}